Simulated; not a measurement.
{"formula": "La5Ni2Au", "space_group": "I4/mcm", "property": "magnetic ground state among collinear orders", "method": {"name": "r²SCAN", "program": "dft", "known_error": "On metals of V to Ni other than oxides and halides in our tests, it told rightly whether a magnet has a net moment or is an antiferromagnet in 82 of 96, made strong magnets' net moments 14% too large on average, and gave moments to 13 of 22 that have no magnetic order. Its competing phases and elements may have used any of our builds. Put on one zero, their energies agreed within 0.13 meV per atom in nine of ten, but about one magnetic run in fifty ended in another state."}, "notes": ["The moments are spins alone, and a site's is that within a sphere whose radius is about 0.4 of its atom's shortest bond.", "A label such as La1 counts that element's sites, in the structure's order.", "The values with spin–orbit coupling rest on a further run, with no atom moved and the spins started along c. All the others leave it out."], "caution": "Some of these results are doubtful; see the notes after them.", "structure": {"cell": {"a": 8.047, "c": 13.295}, "sites": [["La", "4c", 0, 0, 0], ["La", "16l", 0.1607, 0.6607, 0.139], ["Ni", "8h", 0.382, 0.882, 0], ["Au", "4a", 0, 0, 0.25]], "relaxed_in": "r²SCAN", "starting_structure": "a calculated one from the Alexandria database"}, "values": {"magnetic_order": "ferromagnetic", "kind_of_order_is_decided_in_this_method": true, "net_moment_μB_per_formula_unit": 1.31, "magnetisation_T": 0.071, "site_moments_μB": {"La1": -0.05, "La2": 0.09, "Ni": 0.09, "Au": 0.03}, "spin_polarisation_at_fermi_level_percent": -4, "with_spin_orbit": {"net_spin_moment_μB_per_formula_unit": 1.24}, "without_it_on_the_same_k_points": {"net_spin_moment_μB_per_formula_unit": 1.29}, "list_of_orders": [{"order": "parallel spins", "energy_meV_per_magnetic_atom": 0}, {"order": "no moments", "energy_meV_per_magnetic_atom": 7.1}]}, "ground_state": {"method": "r²SCAN", "program": "dft", "energy_above_hull_meV_per_atom": 23}, "notes_on_the_results": {"notes": ["By their coarse meshes of k-points, the list's energies can be several meV off.", "The polarisation is averaged over about 0.1 eV, and is negative since it favours the minority spin.", "DFT often gives a metal weak moments that the real one lacks, so this one's may not be real.", "This is the lowest state found from eight collinear starts. The list's distances and energies, per La or Ni atom, are from rougher runs with fewer k-points, on the structure relaxed from parallel spins. With the two compared states relaxed and with the full k-points, the best other state lies 7.2 meV per La or Ni atom higher."]}}